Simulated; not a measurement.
{"formula": "Hf2Se3", "space_group": "P2_1/m", "property": "Bader charges", "method": {"name": "r²SCAN, with Bader's analysis of the density", "program": "our DFT code", "known_error": "In our tests on over 100 crystals, our DFT code's and VASP's mean charges of an element differed by 0.01 e in the median, and by about 0.3 e at most, in perchlorates, where our DFT code's match a calculation with all the electrons."}, "notes": ["Sites are numbered by element in the order of the structure's list, and are given only where an element's atoms differ by 0.05 e or more.", "A Bader charge is not an oxidation state: in a salt it's usually smaller, and in an alloy it also counts how the atoms share the space.", "Our own script averages the atoms' charges, and gives any maximum of the density on a bond between two like atoms of a non-metal or metalloid to those atoms.", "Electrons between the atoms, as in an electride, count as an atom's unless the density has a maximum there.", "The values leave out spin–orbit coupling."], "caution": "The crystal's structure or ground state is in some doubt; see the notes after the results.", "structure": {"cell": {"a": 6.727, "b": 3.768, "c": 9.439, "beta": 103.69}, "sites": [["Hf", "2e", 0.1392, 0.25, 0.1564], ["Hf", "2e", 0.2828, 0.25, 0.5003], ["Se", "2e", 0.5266, 0.25, 0.3164], ["Se", "2e", 0.7517, 0.25, 0.0056], ["Se", "2e", 0.9707, 0.25, 0.6597]], "relaxed_in": "r²SCAN", "starting_structure": "a calculated one from the Alexandria database"}, "values": {"mean_charges_e": {"Hf": 1.77, "Se": -1.18}, "charges_of_unlike_sites_e": {"Hf1": 1.85, "Hf2": 1.69, "Se1": -1.21, "Se2": -1.08, "Se3": -1.26}, "mean_basin_volumes_Å3": {"Hf": 14.2, "Se": 29.3}}, "ground_state": {"method": "r²SCAN", "program": "our DFT code", "energy_above_hull_meV_per_atom": 36, "magnetic_order": "none"}, "notes_on_the_results": {"notes": ["The remaining notes are on the crystal's structure and ground state.", "Another structure of this formula, one from the Materials Project in space group Cc, lies 18 meV per atom below the crystal.", "The ground state's bands, in r²SCAN, touch or overlap only slightly, and that functional can close a real gap."]}, "run_times": {"this_property": ["Our DFT code, r²SCAN single point with Bader charges (10 atoms, 396 k-points): 24 s on 16 vCPUs (AMD EPYC)."]}}